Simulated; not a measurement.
{"guest": "N", "face": "Ru(10-15)", "about": "N in place of Ru, from the face inwards. That bears on whether it gathers at the face of a growing film of Ru, or is buried in it. The face was cut from the crystal with a = 2.71, c = 4.28 Å. It has narrow (0001) terraces, between steps of both close-packed sorts.", "method": "Plane-wave PAW DFT in VASP 6.6.1, with its usual datasets at 450 eV. rev-vdW-DF2 made the structures, from the proposals of the learned potential PET-MAD. RPBE, BEEF-vdW and r²SCAN+rVV10 are single points on those, with all lengths scaled to each one's own lattice. The face is an ideal one, in a small cell with no other defect, and energies are electronic unless they say otherwise. The slab is Ru78, 9.6 Å thick with its lowest 21 atoms held, in a cell of 1.01 nm² by 23.3 Å. Its k-mesh is 2×3 shifted for structures and 3×4 shifted for energies, which are extrapolated from a Gaussian smearing of 0.2 eV, and have a dipole correction. The slab's runs have no spin, and each state was tested for a magnet from one start in rev-vdW-DF2. Against rev-vdW-DF2's, lengths are +0.9% in RPBE, +0.8% in BEEF-vdW, -0.3% in r²SCAN+rVV10. The guest is counted from NH3 less 3/2 H2, in the gas, and the atom that it replaces from solid Ru.", "search": "One Ru atom was replaced in each of 4 of its planes. At each site, PET-MAD relaxed 32 starts up to 1.5 Å off the site, and DFT the lowest one or two that stayed within 2.4 Å of it and left the other atoms on theirs. Any structure in which whole planes of the film had slid was set aside, even if lower, since these values are for the unfaulted film. The guest may be lower between the atoms, on top of the face, or where a neighbour has filled the site, none of which is sought here, and nor is any barrier.", "known_errors": ["Our check against measurements, mostly quoted ones, had only lone atoms in pure metals, with no halogen and only two on a lattice site. It added the interstitials' zero-point energies. For the deepest H's energy against the enthalpy of solution in the bulk, in 14 cases (H), rev-vdW-DF2 was off by a mean 0.11 eV (24% of their mean size), and by 21% in the changes between them, which met our mark. The first figure is 42% in RPBE, 52% in BEEF-vdW and 23% in r²SCAN+rVV10. For the face's state against the deepest, beside the enthalpy of segregation, in 15 cases (C, S, Si and H), rev-vdW-DF2 was off by a mean 0.29 eV (23% of their mean size), and by 56% in the changes between them, which missed our mark. The first figure is 25% in RPBE, 25% in BEEF-vdW and 30% in r²SCAN+rVV10. Those on a lattice site were off by 0.70 eV (50%) and 0.75 eV (79%), against measurements that we had marked beforehand as weak.", "In random samples, the differences between a case's states and tops moved by a mean 0.01 eV (1% of their mean size) and at most 0.10 eV, in 174 cases, with two more k-points each way in rev-vdW-DF2. Lone atoms' formation energies then moved by a mean 0.01 eV (1% of their mean size) and at most 0.14 eV, in 171 cases. The Bader charges' grid wasn't tested.", "Our DFT code, a second code with its own datasets, differed on the energies between states and tops by a mean 0.02 eV (1% of their mean size) and at most 0.14 eV, in 122 cases, and in r²SCAN+rVV10 by a mean 0.02 eV (1% of their mean size) and at most 0.15 eV, in 122 cases. It didn't repeat the formation energies.", "On lattice sites, a larger slab moved those differences in rev-vdW-DF2 by a mean 0.11 eV (13% of their mean size) and at most 0.53 eV, in 18 cases, and the formation energies by a mean 0.09 eV (5% of their mean size) and at most 0.59 eV, in 20 cases.", "Between the atoms, a larger slab moved those differences in rev-vdW-DF2 by a mean 0.08 eV (4% of their mean size) and at most 0.37 eV, in 9 cases, and the formation energies by a mean 0.05 eV (4% of their mean size) and at most 0.20 eV, in 9 cases.", "With three times the starts, on the same potential, 1 of 119 states and 1 of 15 tops were new or over 0.05 eV lower."], "sites": [{"site_under_the_outermost_atoms_Å": 0.0, "the_guest_lies": "beside or over the vacancy, rather than in it", "formation_energy_eV": {"rev-vdW-DF2": 0.99, "RPBE": 1.44, "BEEF-vdW": 1.15, "r²SCAN+rVV10": 1.12, "range": "0.45 eV, 38% of their mean size", "signs": "agree"}, "energy_over_that_at_3.9_Å_eV": {"rev-vdW-DF2": -2.64, "RPBE": -2.43, "BEEF-vdW": -2.61, "r²SCAN+rVV10": -2.67, "range": "0.24 eV, 9% of their mean size", "signs": "agree"}, "in_rev-vdW-DF2": {"move_off_the_site_Å": 0.89, "height_over_the_clean_face's_outermost_atoms_Å": -0.77, "nearest_neighbours_Å": {"Ru": [1.96, 1.96, 1.98]}, "bader_charge_e": -0.86, "largest_move_of_a_film_atom_Å": 0.12, "it_and_its_neighbours_Å": "N 0.00 0.00 -0.77; Ru -0.98 -1.49 -1.57; Ru -1.28 1.25 -1.57; Ru 1.13 0.13 -2.39"}}, {"site_under_the_outermost_atoms_Å": 0.8, "the_guest_lies": "beside or over the vacancy, rather than in it", "formation_energy_eV": {"rev-vdW-DF2": 1.93, "RPBE": 2.1, "BEEF-vdW": 1.91, "r²SCAN+rVV10": 2.08, "range": "0.19 eV, 9% of their mean size", "signs": "agree"}, "energy_over_that_at_3.9_Å_eV": {"rev-vdW-DF2": -1.7, "RPBE": -1.77, "BEEF-vdW": -1.85, "r²SCAN+rVV10": -1.71, "range": "0.15 eV, 9% of their mean size", "signs": "agree"}, "in_rev-vdW-DF2": {"move_off_the_site_Å": 2.2, "height_over_the_clean_face's_outermost_atoms_Å": 0.57, "nearest_neighbours_Å": {"Ru": [1.79, 1.85]}, "bader_charge_e": -0.74, "largest_move_of_a_film_atom_Å": 0.18, "it_and_its_neighbours_Å": "N 0.00 0.00 0.57; Ru -1.71 0.22 0.09; Ru 0.77 -1.08 -0.72"}}, {"site_under_the_outermost_atoms_Å": 2.3, "the_guest_lies": "beside or over the vacancy, rather than in it", "formation_energy_eV": {"rev-vdW-DF2": 2.06, "RPBE": 2.3, "BEEF-vdW": 2.22, "r²SCAN+rVV10": 2.12, "range": "0.24 eV, 11% of their mean size", "signs": "agree"}, "energy_over_that_at_3.9_Å_eV": {"rev-vdW-DF2": -1.56, "RPBE": -1.56, "BEEF-vdW": -1.53, "r²SCAN+rVV10": -1.67, "range": "0.14 eV, 9% of their mean size", "signs": "agree"}, "in_rev-vdW-DF2": {"move_off_the_site_Å": 2.38, "height_over_the_clean_face's_outermost_atoms_Å": -0.29, "nearest_neighbours_Å": {"Ru": [1.96, 1.96, 2.02, 2.02]}, "bader_charge_e": -0.92, "largest_move_of_a_film_atom_Å": 0.07, "it_and_its_neighbours_Å": "N 0.00 0.00 -0.29; Ru 1.51 -1.24 -0.17; Ru 1.20 1.54 -0.17; Ru -1.09 1.26 -1.43; Ru -0.79 -1.47 -1.43"}}, {"site_under_the_outermost_atoms_Å": 3.9, "the_guest_lies": "beside or over the vacancy, rather than in it", "formation_energy_eV": {"rev-vdW-DF2": 3.63, "RPBE": 3.87, "BEEF-vdW": 3.76, "r²SCAN+rVV10": 3.78, "range": "0.24 eV, 6% of their mean size", "signs": "agree"}, "in_rev-vdW-DF2": {"move_off_the_site_Å": 2.0, "height_over_the_clean_face's_outermost_atoms_Å": -2.22, "nearest_neighbours_Å": {"Ru": [1.96, 1.98, 1.98, 2.01, 2.01]}, "bader_charge_e": -0.96, "largest_move_of_a_film_atom_Å": 0.21, "it_and_its_neighbours_Å": "N 0.00 0.00 -2.22; Ru -1.22 -0.13 -0.69; Ru 1.31 -1.32 -1.55; Ru 1.00 1.57 -1.55; Ru -1.26 1.28 -3.13; Ru -0.96 -1.51 -3.13"}}], "doubts": ["Some of these results are doubtful; see the notes after them."], "notes_on_the_results": {"doubts": ["The state at 0.8 Å isn't the lowest that was found. A structure with one of the film's atoms moved by over 1.5 Å lies 1.09 eV lower, in rev-vdW-DF2 on the structures' mesh, and such structures weren't sought for themselves."]}, "run_times": ["rev-vdW-DF2 single points on a crystal at several volumes in VASP (2 atoms): 370 s on 16 vCPUs (AMD EPYC).", "RPBE single points on a crystal at several volumes in VASP (2 atoms): 45 s on 16 vCPUs (AMD EPYC).", "BEEF-vdW single points on a crystal at several volumes in VASP (2 atoms): 384 s on 16 vCPUs (AMD EPYC).", "r²SCAN+rVV10 single points on a crystal at several volumes in VASP (2 atoms): 132 s on 16 vCPUs (AMD EPYC).", "a search with the learned potential PET-MAD, 5 runs (78 atoms): 50 to 116 s each on 16 vCPUs (AMD EPYC, Intel Xeon).", "rev-vdW-DF2 relaxation of a slab in VASP, with the learned potential PET-MAD choosing the steps, 10 runs (78 atoms): 1,996 to 3,048 s each on 16 vCPUs (AMD EPYC, Intel Xeon).", "rev-vdW-DF2 single point on a slab in VASP, with Bader's charges by critic2, 6 runs (78 atoms): 1,188 to 2,001 s each on 16 vCPUs (AMD EPYC, Intel Xeon).", "RPBE, BEEF-vdW and r²SCAN+rVV10 single points on a slab in VASP, 5 runs (78 atoms): 5,632 to 11,354 s each on 16 vCPUs (AMD EPYC, Intel Xeon).", "rev-vdW-DF2 test for spin in VASP, 5 runs (78 atoms): 2,540 to 4,489 s each on 16 vCPUs (AMD EPYC, Intel Xeon).", "rev-vdW-DF2 relaxation of a molecule, and its single points in four functionals, in VASP, 2 runs (2 to 4 atoms): 132 to 197 s each on 16 vCPUs (AMD EPYC, Intel Xeon)."]}